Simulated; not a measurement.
{"title": "Diffusion of B through CoTi, as an interstitial", "series": ["B in intermetallic compounds, between the sites", "Light impurities in CoTi, between the sites"], "method": "Plane-wave PAW DFT in VASP 6.6.1, in a neutral periodic cell of the ideal crystal, of fixed size, with no spin–orbit coupling. The supercells have no spin, though PBEsol tested the guest's main structures for a moment. The learned potentials PET-OMat-S 1.0 and PET-MAD-S 1.6 proposed structures and shaped the optimiser's steps, and give none of the values. r²SCAN relaxed them with quicker settings: a coarse 2×2×2 k-mesh, a smearing of 0.2 eV, a cutoff of 400 eV, and softer PAW datasets, some with fewer semicore shells. Those also gave the guest's force constants, by central differences with the host held still. Its final energies are single points at 500 eV, with the recommended or harder datasets, on a 5×5×5 mesh in the coarse mesh's density (Harris's energy), extrapolated from a smearing of 0.1 eV to none. For those each structure was given any symmetry that it had within 0.1 Å, and stretched to those datasets' lattice, which was relaxed at 800 eV. r²SCAN+rVV10, PBEsol and RPBE gave single points at those structures on the coarse mesh, stretched to each one's own lattice (for r²SCAN+rVV10 only to first order, by the pressure), and take r²SCAN's correction for the mesh and its force constants. Each relaxed its own gases and elements.", "search": "Between them the potentials found 36 forms and tried 192 paths. r²SCAN's runs on those that could matter numbered 84 for single points, 10 for relaxations and 17 for searches for saddles. Each new saddle that converged was followed down to its ends. Twenty random cases were searched again, harder and from another seed but with the same potentials. They gave no path that was over 0.02 eV (1%) lower. The guest may push out a host atom that stays near, but the crystal has no other defect. In a real film, grain boundaries are often much faster than the lattice.", "definitions": "A migration barrier is the highest saddle of the lowest path found on which the guest can travel without end in those directions, over its lowest form. Directions are on the conventional cell's three axes. The diffusivity is a lone interstitial's, from harmonic transition-state theory for each hop found, summed over the crystal's network of them. It counts only the guest's own vibrations, and leaves out the host's, tunnelling, recrossing, expansion, melting and changes of phase. The theory fails where a barrier is under a few kT, and an error of 0.1 eV is 0.75 decades at 400 °C. The activation energy and D₀ are those of the tangent to ln D against 1/kT. The permeability is the interstitials' steady flux times a film's thickness, with 1 bar of each named gas on one side and no guest on the other. It assumes a dilute solution, surfaces in equilibrium with the gases, and that no compound of the guest forms, so under a reactive gas it's only a coefficient, to be scaled down to the guest's real activity. A relaxation volume is the defect's swelling of the crystal at a fixed shape: the rise in the cell's pressure times its volume, over the bulk modulus for an even scaling of the perfect crystal. A free crystal's can differ much where the crystal is anisotropic or its atoms shift under pressure, and a small one even in sign. The strain energy is roughly what the even swelling would release, and hasn't been taken off.", "known_errors": "The main method was set against measurements of B, C, N or O in compounds: 1 of its activation energies was off by 8% (0.17 eV too high). That had too few cases for a verdict. Any other quantity here is unchecked. In tests, a still finer mesh moved barriers by up to 0.04 eV (3%) in eight cases, harder datasets at 600 eV by up to 0.01 eV (1%) in six, and a self-consistent density by as much in five. The fine mesh's own correction can be 0.2 eV (about 10%), so the path that the coarse one chose may not be quite the lowest. The cell's size wasn't tested. Relaxation volumes come from the coarse mesh, and were up to 12% off for five interstitials, and probably about 20% for copper's vacancy, though one doubtful test gave 50%. A hop that seemed to lie well under the highest had only one single point, which can miss its top.", "doubts": ["Some of these results are doubtful; see the notes after them."], "host": {"name": "CoTi", "structure": "CsCl type", "space_group": "Pm-3m (221)", "r²SCAN lattice constants, Å": [2.954, 2.954, 2.954], "r²SCAN bulk modulus, under a uniform stretch with no relaxation, GPa": 197, "supercell": "108 sites, about 13 Å or more from their images", "formation energy, eV per atom": {"r²SCAN": -0.28, "PBEsol": -0.41, "RPBE": -0.35}, "r²SCAN mean Bader charges, e": {"Co": -1.3, "Ti": 1.3}}, "values": {"migration barrier in all three dimensions, eV": {"static": {"r²SCAN": 0.39, "PBEsol": 0.65, "RPBE": 0.8}, "with zero-point energies": {"r²SCAN": 0.38, "PBEsol": 0.61, "RPBE": 0.77}}, "log₁₀ of the permeability, in atoms m⁻¹ s⁻¹": {"under B₂H₆ and H₂": {"100 °C": {"r²SCAN": 26.4, "PBEsol": 16.0}, "400 °C": {"r²SCAN": 26.5, "PBEsol": 21.0, "RPBE": 20.3}, "800 °C": {"r²SCAN": 26.7, "PBEsol": 23.3, "RPBE": 23.0}}}}, "path": {"about": "These hops can be repeated without end, with any steps between forms that differ by under 0.35 Å, which are taken to have no barrier and aren't listed. Energies here are r²SCAN's with the quicker settings, which can be 0.1 eV or more off, over form A, which is the lowest. A form with no energy wasn't fully relaxed in DFT, and its shape may be a learned potential's.", "forms": {"A": {"energy, eV": 0.0, "form": "The guest lies 1.03 Å from the nearest site, which is one of Co. Site with no atom of its own within 0.7 Å: Co (1.0 Å from the guest). An atom of Co (1.9 Å from the guest) lies off the sites, or shares one.", "guest's nearest atoms' distances, Å": {"Co": [1.93, 2.2, 2.32], "Ti": [2.18, 2.23, 2.36, 2.41, 2.49]}}, "B": {"energy, eV": 0.17, "form": "The guest lies 1.22 Å from the nearest site, which is one of Co. Site with no atom of its own within 0.7 Å: Co (1.2 Å from the guest). An atom of Co (1.9 Å from the guest) lies off the sites, or shares one.", "guest's nearest atoms' distances, Å": {"Co": [1.94, 2.13, 2.27], "Ti": [2.15, 2.2, 2.27, 2.42, 2.51]}}, "C": {"energy, eV": 0.2, "form": "The guest lies 1.29 Å from the nearest site, which is one of Ti. Site with no atom of its own within 0.7 Å: Ti (1.3 Å from the guest). An atom of Ti (2.1 Å from the guest) lies off the sites, or shares one.", "guest's nearest atoms' distances, Å": {"Co": [1.92, 2.24, 2.33, 2.33], "Ti": [2.14, 2.28, 2.28, 2.41]}}, "D": {"energy, eV": 0.18, "form": "The guest lies 1.21 Å from the nearest site, which is one of Co. Sites with no atom of their own within 0.7 Å: Co (1.2 Å from the guest), Ti (3.2 Å from the guest). An atom of Co (1.9 Å from the guest) lies off the sites, or shares one. An atom of Ti (2.5 Å from the guest) lies off the sites, or shares one.", "guest's nearest atoms' distances, Å": {"Co": [1.91, 2.01], "Ti": [2.14, 2.14, 2.15, 2.32]}}, "E": {"energy, eV": 0.13, "form": "The guest lies 1.46 Å from the nearest site, which is one of Co.", "guest's nearest atoms' distances, Å": {"Co": [1.89, 1.9], "Ti": [2.11, 2.13, 2.13, 2.14]}}, "F": {"energy, eV": 0.04, "form": "The guest lies 1.48 Å from the nearest site, which is one of Co.", "guest's nearest atoms' distances, Å": {"Co": [1.91, 1.91], "Ti": [2.11, 2.11, 2.11, 2.11]}}}, "hops": [{"from": "A", "to": "B", "in which": "an atom of Co moves 0.66 Å", "top, eV": 0.2}, {"from": "B", "to": "C", "in which": "an atom of Co moves 0.85 Å", "top, eV": 0.31}, {"from": "C", "to": "B", "in which": "an atom of Co moves 0.85 Å", "top, eV": 0.31}, {"from": "B", "to": "A", "in which": "an atom of Co moves 0.66 Å", "top, eV": 0.2}, {"from": "A", "to": "D", "top, eV": null, "note": "No saddle was shown to join these forms. The path is a learned potential's or a straight one, which DFT checked only by single points."}, {"from": "D", "to": "E", "in which": "an atom of Ti moves 0.49 Å, the guest moves 0.41 Å and an atom of Ti moves 0.41 Å", "top, eV": 0.24}, {"from": "E", "to": "F", "in which": "an atom of Co moves 0.47 Å and an atom of Co moves 0.44 Å", "top, eV": 0.15}, {"from": "F", "to": "E", "in which": "an atom of Co moves 0.47 Å and an atom of Co moves 0.44 Å", "top, eV": 0.15}, {"from": "E", "to": "D", "in which": "an atom of Ti moves 0.49 Å, the guest moves 0.41 Å and an atom of Ti moves 0.41 Å", "top, eV": 0.24}, {"from": "D", "to": "A", "top, eV": null, "note": "No saddle was shown to join these forms. The path is a learned potential's or a straight one, which DFT checked only by single points."}]}, "notes_on_the_results": {"doubts": ["With spin, both r²SCAN and PBEsol make this crystal ferromagnetic, which may well be an error of theirs. These runs leave that out.", "With the lowest interstitial the whole cell distorts (its far half by 0.19 Å), so its energy may depend much on the cell's size.", "The hop that limits travel in all three dimensions has no final energy, so that barrier is rougher.", "The barrier rests on a hop that DFT checked only by single points, as no descent from a saddle confirmed it. No path was found without that hop."]}, "run_times": ["a perfect crystal, relaxed in r²SCAN in VASP, 5 runs (2 to 12 atoms): 70 to 417 s each on 32 vCPUs (AMD EPYC, Intel Xeon).", "a perfect crystal, relaxed in PBEsol in VASP, 4 runs (2 to 12 atoms): 37 to 209 s each on 32 vCPUs (AMD EPYC, Intel Xeon).", "a perfect crystal, relaxed in RPBE in VASP, 4 runs (2 to 12 atoms): 44 to 324 s each on 32 vCPUs (AMD EPYC, Intel Xeon).", "a perfect crystal, relaxed in r²SCAN+rVV10 in VASP, 4 runs (2 to 12 atoms): 136 to 400 s each on 32 vCPUs (AMD EPYC, Intel Xeon).", "a reference gas, relaxed in r²SCAN in VASP, with its vibrations, 2 runs (2 to 8 atoms): 197 to 926 s each on 16 vCPUs (AMD EPYC).", "a reference gas, relaxed in PBEsol in VASP, with its vibrations, 2 runs (2 to 8 atoms): 195 to 347 s each on 16 vCPUs (AMD EPYC).", "a reference gas, relaxed in RPBE in VASP, with its vibrations, 2 runs (2 to 8 atoms): 90 to 338 s each on 16 vCPUs (AMD EPYC).", "a reference gas, relaxed in r²SCAN+rVV10 in VASP, with its vibrations, 2 runs (2 to 8 atoms): 550 to 2,376 s each on 16 vCPUs (AMD EPYC).", "single points in r²SCAN and r²SCAN+rVV10 in VASP, with Bader charges by critic2, and r²SCAN's levels on the fine mesh, 10 runs (108 to 109 atoms): 5,205 to 20,565 s each on 32 vCPUs (AMD EPYC, Intel Xeon).", "a PBEsol single point in VASP, on the coarse mesh, 10 runs (108 to 109 atoms): 1,347 to 2,975 s each on 16 vCPUs (AMD EPYC, Intel Xeon).", "a RPBE single point in VASP, on the coarse mesh, 10 runs (108 to 109 atoms): 1,320 to 2,829 s each on 16 vCPUs (AMD EPYC, Intel Xeon).", "a search for forms and paths with the learned potential PET-OMat-S 1.0, which only proposes structures (109 atoms): 782 s on 8 vCPUs (AMD EPYC).", "a search for forms and paths with the learned potential PET-MAD-S 1.6, which only proposes structures (109 atoms): 2,570 s on 8 vCPUs (AMD EPYC).", "the choice of the next runs, with any further paths from the learned potential PET-OMat-S 1.0, 8 runs: 3 to 81 s each on 4 vCPUs (AMD EPYC, Intel Xeon).", "a r²SCAN single point in VASP, to screen a proposed structure, 84 runs (109 atoms): 1,145 to 4,204 s each on 16 vCPUs (AMD EPYC, Intel Xeon).", "a r²SCAN relaxation in VASP, with the guest's force constants, 10 runs (109 atoms): 2,923 to 6,963 s each on 32 vCPUs (AMD EPYC, Intel Xeon).", "a r²SCAN search for a saddle in VASP, with the guest's force constants and a descent to its ends, 14 runs (109 atoms): 3,792 to 25,060 s each on 32 vCPUs (AMD EPYC, Intel Xeon).", "a r²SCAN search for a saddle in VASP, from an elastic band, with the guest's force constants and a descent to its ends, 3 runs (109 atoms): 17,325 to 42,351 s each on 32 vCPUs (AMD EPYC, Intel Xeon).", "the choice of the next runs, with any further paths from the learned potential PET-OMat-S 1.0, 5 runs: 2 to 10 s each on 16 vCPUs (AMD EPYC 9755, Intel Xeon 6975P-C).", "a loose r²SCAN elastic band in VASP, to start a search for a saddle, 2 runs (109 atoms): 8,527 to 13,378 s each on 32 vCPUs (AMD EPYC, Intel Xeon).", "a learned potential's force constants, which shape the optimiser's steps, 2 runs (109 atoms): 57 to 58 s each on 16 vCPUs (AMD EPYC 9755).", "PBEsol single points in VASP, with and without spin, 2 runs (109 atoms): 5,475 to 6,147 s each on 16 vCPUs (AMD EPYC)."]}